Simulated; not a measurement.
{"formula": "FeNi3", "space_group": "Pm-3m", "property": "the elastic constants, and the bulk, shear and Young's moduli, in a hybrid", "method": {"name": "small strains in a hybrid, starting from the crystal as relaxed in B3LYP", "program": "dft", "run_in": "B3LYP", "in_general": "The crystal is strained slightly along each independent direction, in the hybrid that relaxed it and its own magnetic order. Each cell's atoms are relaxed on a coarse k-mesh, and r²SCAN's change of stress on a fine one corrects for that, except in a magnetic or correlated insulator, or where a strain nearly closes r²SCAN's gap. The moduli are Hill's means at 0 K. The DFT code relaxes the crystal and each strained cell's atoms, and gives the stresses. Our own scripts combine them and fit the constants."}, "caution": "Some of these results are doubtful; see the notes after them.", "values": {"bulk_modulus_in_GPa": 169, "shear_modulus_in_GPa": 72, "Young's_modulus_in_GPa": 189}, "structure": {"cell": {"a": 3.594}, "sites": [["Fe", "1a", 0, 0, 0], ["Ni", "3c", 0, 0.5, 0.5]], "relaxed_in": "B3LYP", "starting_structure": "a measured one from the Crystallography Open Database"}, "notes_on_the_results": {"notes": ["The DFT code strained the relaxed crystal in B3LYP. Its largest moment is 3.47 μB. Its stresses are corrected for a coarse k-mesh by runs of r²SCAN. r²SCAN has next to no gap there, so that correction is rough. With unscreened exchange a metal's shear constants may be further off. HSE06 is poor for d metals. In a magnetic alloy or element, B3LYP has several states of the d orbitals, and one of lower symmetry may lie below this one. In our tests in HSE06 one did in four of eight such metals, by 0.04 to 0.21 eV per atom.", "Elastic constants in GPa (atoms relaxed under strains of about 2%): C₁₁ = 217, C₁₂ = 145, C₄₄ = 115.", "A polycrystal, by Hill's mean: bulk modulus 169 GPa, shear modulus 72.0 GPa, Young's modulus 189 GPa, Poisson's ratio 0.31. The crystal is so anisotropic that the mean is only a rough guide, since Reuss's and Voigt's bounds put the shear modulus between 60.9 and 83.1 GPa.", "With 686 k-points on the coarse mesh in place of 500, the bulk and shear moduli are 167 and 72.1 GPa, and single strains' stiffnesses move by up to 6%.", "Held at the hybrid's lattice and not its own, and with its atoms relaxed, r²SCAN gives a bulk modulus of 150 GPa and a shear modulus of 85.8 GPa."], "on_the_method": {"caveats": ["The DFT code strained the relaxed crystal in B3LYP. Its largest moment is 3.47 μB. Its stresses are corrected for a coarse k-mesh by runs of r²SCAN.", "With 686 k-points on the coarse mesh in place of 500, the bulk and shear moduli are 167 and 72.1 GPa, and single strains' stiffnesses move by up to 6%.", "r²SCAN has next to no gap there, so that correction is rough. With unscreened exchange a metal's shear constants may be further off. HSE06 is poor for d metals. In a magnetic alloy or element, B3LYP has several states of the d orbitals, and one of lower symmetry may lie below this one. In our tests in HSE06 one did in four of eight such metals, by 0.04 to 0.21 eV per atom."]}}, "run_times": {"this_calculation": ["r²SCAN relaxation in a fixed cell for the elastic constants, 3 runs (4 atoms, 21×21×21 k-mesh, spin-polarised, 1 step): 15 s to 1.8 min each on 16 vCPUs (AMD EPYC), summing to 3.4 min.", "B3LYP relaxation in a fixed cell for the elastic constants, 3 runs (4 atoms, 500 k-points, spin-polarised, 1 step): 1.9 to 5.7 min each on 16 vCPUs, summing to 10 min.", "r²SCAN single point for the elastic constants, 6 runs (4 atoms, spin-polarised): from 15 s (500 k-points) to 91 s (21×21×21 k-mesh) on 4 vCPUs (Intel Xeon), summing to 4.6 min.", "r²SCAN single point for the elastic constants, 2 runs (4 atoms, 21×21×21 k-mesh, spin-polarised): 52 to 83 s each on 16 vCPUs (AMD EPYC).", "B3LYP single point for the elastic constants, 2 runs (4 atoms, 686 k-points, spin-polarised): 3.0 to 4.1 min each on 16 vCPUs (AMD EPYC).", "Together these used 6.4 vCPU-hours."]}}